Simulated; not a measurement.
{"formula": "SrAg2GeSe4", "space_group": "I222", "property": "electric field gradients and quadrupole couplings", "method": {"name": "r²SCAN+rVV10", "program": "dft", "known_error": "In our tests on 74 crystals, 83 quadrupole couplings of various elements lay typically 10% from the measured ones, and within 25% four times in five, though small ones can be far off."}, "notes": ["The gradients are for atoms at rest. Vzz is the tensor's principal value of largest size. A coupling is the size of eQVzz/h, for the isotope's tabulated quadrupole moment Q (Stone, IAEA, INDC(NDS)-0833, 2021).", "The remaining notes are on the crystal's structure and ground state.", "r²SCAN+rVV10 puts Cu's and Ag's filled d levels too high, so such a compound's gap is typically 0.6 to 1.1 eV too narrow, and can close."], "caution": "Some of these results are doubtful; see the notes after them.", "values": {"sites": {"Ag": {"Vzz_1e21_V_per_m2": -11.3, "asymmetry": 0.82}, "Sr": {"Vzz_1e21_V_per_m2": -2.49, "asymmetry": 0.04, "isotope": "87Sr", "quadrupole_coupling_size_MHz": 18.4, "highest_NQR_line_MHz": 3.06}, "Ge": {"Vzz_1e21_V_per_m2": 1.52, "asymmetry": 0.13, "Vzz_axis": "along c", "isotope": "73Ge", "quadrupole_coupling_size_MHz": 7.22, "highest_NQR_line_MHz": 1.2}, "Se": {"Vzz_1e21_V_per_m2": 29.0, "asymmetry": 0.58}}}, "structure": {"cell": {"a": 7.098, "b": 7.181, "c": 7.883}, "sites": [["Ag", "4i", 0, 0, 0.3111], ["Sr", "2b", 0.5, 0, 0], ["Ge", "2d", 0, 0.5, 0], ["Se", "8k", 0.1927, 0.3061, 0.1685]], "relaxed_in": "r²SCAN+rVV10", "starting_structure": "a calculated one, made by putting other elements into a structure from the Materials Project or the Crystallography Open Database and relaxing it with the learned potential PET-OMat"}, "ground_state": {"method": "r²SCAN+rVV10", "program": "dft", "energy_above_hull_meV_per_atom": 0, "magnetic_order": "none"}, "notes_on_the_results": {"notes": ["By Löwdin's projections, Ge's p orbital along the axis of Vzz holds 0.75 electrons, and the two across it 0.76 each on average. These counts move charge from anions to cations, so they compare only between sites with like neighbours, and to about 0.03 electron. In our tests an imbalance of under 0.2 electron followed the gradient poorly.", "Where the asymmetry is near 1, Vzz's sign and axis say little."]}, "run_times": {"this_property": ["r²SCAN+rVV10 single point with electric field gradients (8 atoms, 192 k-points): 20 s on 4 vCPUs (AMD EPYC).", "r²SCAN+rVV10 single point (8 atoms, 192 k-points): 30 s on 4 vCPUs (AMD EPYC).", "Together these used 3.3 vCPU-minutes."]}}